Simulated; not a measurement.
{"formula": "RbCdAuSe2", "space_group": "Cmme", "property": "Bader charges", "method": {"name": "r²SCAN+rVV10, with Bader's analysis of the density", "program": "our DFT code", "known_error": "In our tests on over 100 crystals, our DFT code's and VASP's mean charges of an element differed by 0.01 e in the median, and by about 0.3 e at most, in perchlorates, where our DFT code's match a calculation with all the electrons."}, "notes": ["A Bader charge is not an oxidation state: in a salt it's usually smaller, and in an alloy it also counts how the atoms share the space.", "Our own script averages the atoms' charges, and gives any maximum of the density on a bond between two like atoms of a non-metal or metalloid to those atoms.", "The values leave out spin–orbit coupling.", "The remaining notes are on the crystal's structure and ground state.", "The gap in r²SCAN+rVV10 is typically 20 to 30% too narrow, by our tests."], "structure": {"cell": {"a": 6.567, "b": 14.188, "c": 6.124}, "sites": [["Rb", "4g", 0, 0.25, 0.2732], ["Cd", "4a", 0.25, 0, 0], ["Au", "4d", 0, 0, 0.5], ["Se", "8m", 0, 0.1196, 0.7842]], "relaxed_in": "r²SCAN+rVV10", "starting_structure": "a calculated one, made by putting other elements into a structure from the Materials Project or the Crystallography Open Database and relaxing it with the learned potential PET-OMat"}, "values": {"mean_charges_e": {"Rb": 0.83, "Cd": 0.78, "Au": -0.11, "Se": -0.75}, "mean_basin_volumes_Å3": {"Rb": 29.0, "Cd": 19.3, "Au": 27.6, "Se": 33.3}}, "ground_state": {"method": "r²SCAN+rVV10", "program": "our DFT code", "energy_above_hull_meV_per_atom": 0, "magnetic_order": "none"}, "run_times": {"this_property": ["Our DFT code, r²SCAN+rVV10 single point with Bader charges (10 atoms, 144 k-points): 38 s on 4 vCPUs (Intel Xeon)."]}}